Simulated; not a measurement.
{"formula": "Sr2Ca(BO3)2", "space_group": "R-3m", "property": "point defect", "of": {"defect": "B vacancy"}, "method": {"name": "r²SCAN supercell at one k-point, searched from several starting structures in PBEsol, corrected for its size, and set against HSE06's band edges", "program": "VASP 6.6.1, with our DFT code for the band edges and the permittivity, and pydefect 0.10.1 for the correction"}, "notes": ["Charges from +3 to −3 were calculated, in a supercell of 66 atoms whose images lie 10.0 Å apart. There, at one mean-value k-point, away from Γ, VASP relaxed 29 defect structures with PBEsol, and then, with r²SCAN, the best at each charge that the defect held. A relaxation stops, often at its first step in the second functional, once it is predicted to gain under 4 meV more in the first or 8 meV in the second, and that gain is counted. One that runs out of steps may have up to 50 meV left. The size correction (after Kumagai and Oba) uses a static permittivity of 8.8 to 12.8 by axis.", "Each charge's spin was chosen at a k-point that splits degenerate levels, and in PBEsol unless another came close there, so a higher one may be the true one. Only the nearest neighbours are listed, so longer bonds may be left out.", "The remaining notes are on the crystal's structure and ground state.", "The gap in r²SCAN is typically 20 to 30% too narrow, by our tests."], "caution": "Some of these results are doubtful; see the notes after them.", "structure": {"cell": {"a": 5.293, "c": 17.506}, "sites": [["Sr", "6c", 0, 0, 0.2103], ["Ca", "3a", 0, 0, 0], ["B", "6c", 0, 0, 0.4224], ["O", "18h", 0.1504, 0.8496, 0.5773]], "relaxed_in": "r²SCAN", "starting_structure": "a calculated one from the Open Quantum Materials Database"}, "values": {"stable_charges": null, "transition_levels": null, "formation_energy_with_fermi_level_at_valence_band_top_eV": null, "formation_energy_with_fermi_level_in_mid_gap_eV": null}, "ground_state": {"method": "r²SCAN", "program": "our DFT code", "energy_above_hull_meV_per_atom": 30, "magnetic_order": "none"}, "notes_on_the_results": {"notes": ["The perfect crystal gains by a distortion that a defect or a carrier set off in another calculation, so it is probably unstable at 0 K, and these numbers are for the undistorted form.", "The band edges are HSE06's, by our DFT code, 5.2 eV apart. Aligned by the mean electrostatic potential, HSE06's valence-band top lies 0.80 eV below r²SCAN's, and its conduction-band bottom 0.25 eV above r²SCAN's, whose gap is 4.17 eV with the supercell's settings. Unless it is said below, a deep level stays put while those edges move, so its depth changes by that edge's shift.", "The defect's levels aren't settled, since at a charge of 0, −1, −2 and −3 the whole cell rearranged. Started from the same rearrangement, the perfect supercell gains nothing that matters in PBEsol, so the rearrangement is the defect's own, and reaches too far for this cell.", "The study goes on without counting those runs of the defect, so none of the numbers below is settled. That leaves no calculated state at a charge of −2 and −3, though one there may be stable. It may lie far lower, so any formation energy below may be far too high, and any charge beyond those that were calculated is a guess. As the Fermi level rises through the gap, the defect's charge goes from +2 to +1, then −1. (+2/+1) lies 0.47 eV above the valence-band top and 4.74 eV below the conduction-band bottom. (+1/−1) lies 2.31 eV above the valence-band top and 2.91 eV below the conduction-band bottom. It takes more than one electron at once (negative U), and there the charge 0 lies 1.15 eV higher.", "At a charge of −1, with two unpaired electrons and 93% of the atoms' spin on three O, its 3 nearest O (at first 1.38 Å away) move about 0.15 Å outwards. At a charge of +1, one O atom nearby moves 1.6 Å, and then has 1 O at 1.47 Å, while one other O atom moves 1.2 Å, and 3 atoms have between them formed 2 O–O bonds of 1.46 Å. At a charge of +2, with one unpaired electron and 90% of the atoms' spin on three O, one O atom nearby moves 1.6 Å, and then has 1 O at 1.37 Å, while one other O atom moves 1.1 Å towards the site, and 3 atoms have between them formed 2 O–O bonds of 1.34 to 1.37 Å.", "Formation energy, not settled: 3.47 eV with the Fermi level in mid-gap (0.99 eV at the valence-band top and 0.86 eV at the conduction-band bottom), under the conditions of growth that favour the defect most, with a chemical potential, counted from the element at 0 K, of −6.00 eV for B, in equilibrium with O₂ gas at 1000 K and 1 bar, solid Ca₃(BO₃)₂ from the Materials Project and solid CaO from the Materials Project. Under the conditions that favour it least, it costs 5.77 eV more. These energies put the crystal 30 meV per atom above its competing phases of other formulas, so it is taken as level with them, which narrows the chemical potentials' range or fixes them.", "At a charge of +2 the defect can capture an electron from the conduction-band bottom, which frees 4.74 eV. Its luminescence isn't settled, since its levels aren't, so these numbers are only for information. The atoms then move, by 4.2 amu^½ Å in mass-weighted distance, and give 1.25 eV to phonons, so the emission peaks at 3.49 eV. Of that relaxation, 0.51 eV is the correction for the cell's size, mostly for the ions' polarisation beyond it. The motion and its forces are only those within the cell. By the forces that set off that motion, the phonons' mean energy is 97 meV, and so the Huang–Rhys factor is 13. That makes the band 0.82 eV wide at half its height in the cold, and 0.84 eV at 300 K. The two states' parabolas cross 2.4 eV up, which is the classical barrier to capture without light. Any error in HSE06's gap passes into these energies.", "At a charge of 0, −1, −2 and −3 at least one starting structure didn't settle, or rearranged the whole cell, and is left out. At a charge of −1 or above, the vacancy's holes can bond the anions around it in many ways. So further starting structures brought those anions together, or moved one towards the empty site. The most promising new structures, if any, were also relaxed in r²SCAN, and count where it finds them clearly lower. A still lower one isn't ruled out.", "These further numbers aren't settled. States at a charge of 0, −1, −2 and −3 aren't counted, since the whole cell rearranged. If they are counted, then by r²SCAN's own states, at +3, +2, +1, 0, −1, −2 and −3, (+1/0) lies 0.83 eV above the valence-band top, (0/−1) lies 1.34 eV above the valence-band top, (−1/−2) lies 2.40 eV below the conduction-band bottom and (−2/−3) lies 2.37 eV below the conduction-band bottom. The formation energy in mid-gap is then 1.03 eV, under the conditions of growth that favour the defect most.", "The remaining notes are on the crystal's structure and ground state.", "Another structure of this formula, one from OQMD in space group C2/m, lies 27 meV per atom below the crystal."], "on_the_method": {"known_error": "This sort of defect wasn't checked systematically, but donors' levels deeper than 0.1 eV were 0.4 eV from measured ones on average, and anion vacancies' 0.6 eV; formation energies were 0.5 eV off for Schottky and Frenkel pairs, nearly all in halides, and a like calculation of neutral oxygen vacancies was 0.8 eV off."}}, "run_times": {"this_property": ["Our DFT code, r²SCAN single point (11 atoms, 108 k-points): 6 s on 4 vCPUs (AMD EPYC).", "Our DFT code, HSE06 single point with band energies (11 atoms, 50 k-points, bands at 1 k-point): 22 s on 16 vCPUs (AMD EPYC).", "Our DFT code, r²SCAN single point with band energies (11 atoms, 196 k-points, bands at 4 k-points): 11 s on 4 vCPUs (AMD EPYC).", "Our DFT code, r²SCAN DFPT Γ-point phonons, permittivity and Born charges with their ground state (11 atoms, 108 k-points, further k-points of its own for the field's response): 19 s on 16 vCPUs (AMD EPYC).", "pydefect, finite-size charge corrections, 38 runs: 2 to 3 s each on 4 vCPUs, summing to 82 s.", "Its runs, timed or not, include those on the perfect crystal, and any on an element, but not those behind its hull of competing phases."]}}